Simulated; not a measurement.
{"formula": "CaY2S4", "space_group": "Pnma", "property": "point defect", "of": {"defect": "interstitial Ca"}, "method": {"name": "r²SCAN supercell at one k-point, searched from several starting structures in PBEsol, corrected for its size, and set against HSE06's band edges", "program": "VASP 6.6.1, with our DFT code for the band edges and the permittivity, and pydefect 0.10.1 for the correction"}, "notes": ["Charges from +2 to 0 were calculated, in a supercell of 84 atoms whose images lie 11.7 Å apart. There, at one mean-value k-point, away from Γ, VASP relaxed six defect structures with PBEsol, and then, with r²SCAN, the best at each charge that the defect held. A relaxation stops, often at its first step in the second functional, once it is predicted to gain under 4 meV more in the first or 8 meV in the second, and that gain is counted. One that runs out of steps may have up to 50 meV left. The size correction (after Kumagai and Oba) uses a static permittivity of 14.3 to 15.5 by axis.", "Only its likeliest places were calculated, so a lower one may have been missed. Only the nearest neighbours are listed, so longer bonds may be left out. HSE06 often makes so wide a gap too narrow, by a few tenths of an eV or, in the widest, by over 2 eV, so levels may lie further from one edge or both than is given, and one just inside the true gap may be missed. The edges' error also passes into the formation energies of charged states, and of those with a shallow or localised carrier.", "The remaining notes are on the crystal's structure and ground state.", "The gap in r²SCAN is typically 20 to 30% too narrow, by our tests."], "caution": "Some of these results are doubtful; see the notes after them.", "values": {"host_band_gap_eV": 2.47, "stable_charges": [2, 1, 0], "further_charges_may_be_stable": true, "transition_levels": [{"charges": "+2/+1", "above_valence_band_eV": 2.34, "below_conduction_band_eV": 0.13, "kind": "shallow donor"}, {"charges": "+1/0", "above_valence_band_eV": 2.43, "below_conduction_band_eV": 0.03, "kind": "shallow donor"}], "formation_energy_with_fermi_level_at_valence_band_top_eV": {"+2": -1.21, "+1": 1.13, "0": 3.56}, "formation_energy_with_fermi_level_in_mid_gap_eV": 1.26, "growth_for_these_energies": {"favours_the_defect": "most", "chemical_potentials_from_elements_at_0_K_eV": {"Ca": -2.21}, "in_equilibrium_with": ["solid CaS from the Materials Project", "solid Y₅S₆ from Alexandria"]}, "opposite_growth": {"chemical_potentials_from_elements_at_0_K_eV": {"Ca": -4.93}, "in_equilibrium_with": ["elemental S", "solid Y₂S₃ (structure by analogy)"], "adds_to_formation_energy_eV": 2.72}}, "structure": {"cell": {"a": 12.997, "b": 3.898, "c": 13.133}, "sites": [["Ca", "4c", 0.1298, 0.25, 0.0819], ["Y", "4c", 0.3541, 0.25, 0.2967], ["Y", "4c", 0.3917, 0.25, 0.9168], ["S", "4c", 0.0288, 0.25, 0.8824], ["S", "4c", 0.2442, 0.25, 0.4744], ["S", "4c", 0.2821, 0.25, 0.737], ["S", "4c", 0.4672, 0.25, 0.1173]], "relaxed_in": "r²SCAN", "starting_structure": "a calculated one from the Materials Project"}, "ground_state": {"method": "r²SCAN", "program": "our DFT code", "energy_above_hull_meV_per_atom": 0, "magnetic_order": "none"}, "notes_on_the_results": {"notes": ["Aligned by the mean electrostatic potential, HSE06's valence-band top lies 0.37 eV below r²SCAN's, and its conduction-band bottom 0.15 eV above r²SCAN's, whose gap is 1.94 eV with the supercell's settings. Unless it is said below, a deep level stays put while those edges move, so its depth changes by that edge's shift.", "The level (+2/+1) is shallow: no deeper state of its electron was found by a search that began in PBEsol, and a hydrogen-like model with a calculated band mass of 0.51 free-electron masses binds it by roughly 0.13 eV. The level (+1/0) is shallow: no deeper state of its electron was found by a search that began in PBEsol, and a hydrogen-like model with a calculated band mass of 0.51 free-electron masses binds it by roughly 0.032 eV.", "At a charge of +2, it has 4 S at 2.51 to 2.55 Å.", "From its element at 0 K, whatever else that would form, it costs 2.21 eV less.", "No run was made at a negative charge, since the search stops where PBEsol shows no level of the defect's own for more electrons, so such a state isn't ruled out.", "With the Fermi level less than 0.60 eV above the valence-band top its energy is below zero, so it would form until it had pushed the Fermi level back.", "The remaining notes are on the crystal's structure and ground state.", "Learned potentials relaxed some other structures of this formula and put them higher, and DFT didn't calculate them, so one may still be lower."], "on_the_method": {"known_error": "This sort of defect wasn't checked systematically, but donors' levels deeper than 0.1 eV were 0.4 eV from measured ones on average, and anion vacancies' 0.6 eV; formation energies were 0.5 eV off for Schottky and Frenkel pairs, nearly all in halides, and a like calculation of neutral oxygen vacancies was 0.8 eV off."}}, "run_times": {"this_property": ["Our DFT code, r²SCAN single point (28 atoms, 20 k-points): 20 s on 4 vCPUs (AMD EPYC).", "Our DFT code, HSE06 single point (28 atoms, 24 k-points): 3.9 min on 32 vCPUs (AMD EPYC).", "Our DFT code, r²SCAN single point with band energies (28 atoms, 32 k-points, bands at 4 k-points): 10 s on 16 vCPUs (AMD EPYC).", "Our DFT code, r²SCAN DFPT Γ-point phonons, permittivity and Born charges with their ground state (28 atoms, 24 k-points, further k-points of its own for the field's response): 3.6 min on 16 vCPUs (AMD EPYC).", "pydefect, finite-size charge corrections, 5 runs: 2 to 3 s each on 4 vCPUs, summing to 12 s.", "Its runs, timed or not, include those on the perfect crystal, and any on an element, but not those behind its hull of competing phases."]}}